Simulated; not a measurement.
{"formula": "BaZn2As2", "space_group": "Fddd", "property": "lattice thermal conductivity", "of": {"temperature_K": 600}, "method": {"name": "the phonons' Boltzmann equation with three-phonon, four-phonon and isotope scattering, and wave-like tunnelling between branches, on forces from r²SCAN+rVV10", "program": "The DFT code, phono3py 4.13 and FourPhonon 1.3, with our own scripts for the force constants", "known_error": "In our tests near 300 K, some in PBEsol, crystals that were too anharmonic for this method or had imaginary modes came out at 0.3 to 4 times the measured value."}, "notes": ["The crystal is taken as perfectly ordered, and any mixing of its elements on one kind of site, as in a solid solution, would usually lower the conductivity, and greatly if their masses differ widely.", "Wavevectors q are in the reciprocal axes of the conventional cell."], "caution": "Some of these results are doubtful; see the notes after them.", "values": {"conductivity_W_per_m_K": null}, "structure": {"origin_choice": 2, "cell": {"a": 8.235, "b": 10.699, "c": 10.869}, "sites": [["Ba", "8a", 0.125, 0.125, 0.125], ["Zn", "16f", 0.125, 0.4958, 0.125], ["As", "16g", 0.125, 0.125, 0.4287]], "relaxed_in": "r²SCAN+rVV10", "starting_structure": "a calculated one from the Alexandria database"}, "ground_state": {"method": "r²SCAN+rVV10", "program": "dft", "energy_above_hull_meV_per_atom": 59, "magnetic_order": "none"}, "notes_on_the_results": {"notes": ["The conductivity isn't settled, since in displacements as large as thermal motion's at 600 K the cubic forces are 32.0% of the harmonic ones, and we trust force constants of the lattice at rest only up to 30%. Its phonons' widths are on average 7.2% of their frequencies. The fitted force constants give no imaginary phonon.", "The solution itself came to 1.00 W/(m K), as a mean over directions. That and the figures below may be far off, and count as no values. In our tests, crystals that were too anharmonic mostly came out at 0.4 to 0.9 times their measured conductivities, but CuI at 4 times. The force constants were fitted to the forces in 128 randomly displaced supercells, with Born charges found by perturbation theory with r²SCAN.", "By direction, the solution came to 1.05 W/(m K) along a, 1.02 along b and 0.93 along c.", "The heat capacity is 1.71 MJ/(m³ K). In displacements as large as classical thermal motion's, the cubic forces are 32% of the harmonic ones. The strongest bonds set that figure, which says little of a loosely held atom. Over all the modes, most of which carry little heat, the phonons' widths are on average 7.2% of their frequencies. Four-phonon collisions make 12% of the scattering of those that carry the heat.", "Half of the heat is carried by phonons below 34 cm⁻¹, and nine tenths below 99, in a spectrum that reaches 238. Half is carried by free paths of over 6.5 nm, in modes that hold 1.4% of the heat capacity. Half is carried by phonons that are faster than 1.9 km/s, and half by those that live longer than 3.1 ps. These medians follow whichever modes still carry the heat, so more scattering can raise them.", "By frequency, in steps of 20 cm⁻¹ from zero, the shares of the heat are 21, 36, 16, 11, 6, 3 and 2%, with 5% above 140. By branch, counted from the lowest at each wavevector, the first 6 carry 28, 23, 19, 4, 6 and 3%, and the other 24 together 17%.", "These are the 8 modes with the largest shares of the heat on this mesh of 980 wavevectors, each with its number of equivalent wavevectors, its frequency, speed and lifetime, and their joint share: branch 3 at q = (1/7, 0, 0), ×2, 21 cm⁻¹, 3.4 km/s, 28 ps, 2.9%; branch 3 at q = (0, 1/7, 0), ×2, 17 cm⁻¹, 3.8 km/s, 33 ps, 2.8%; branch 2 at q = (0, 0, 1/5), ×2, 12 cm⁻¹, 1.9 km/s, 63 ps, 2.3%; branch 1 at q = (1/7, 0, 0), ×2, 12 cm⁻¹, 2.0 km/s, 60 ps, 2.2%; branch 2 at q = (1/7, 1/7, 0), ×4, 15 cm⁻¹, 2.1 km/s, 34 ps, 2.1%; branch 3 at q = (0, 0, 1/5), ×2, 27 cm⁻¹, 4.4 km/s, 8.6 ps, 1.6%; branch 3 at q = (1/7, 0, 1/5), ×4, 34 cm⁻¹, 4.0 km/s, 6.2 ps, 1.5%; branch 1 at q = (0, 1/7, 0), ×2, 9 cm⁻¹, 2.0 km/s, 61 ps, 1.4%. The modes nearest Γ also stand for the longer waves that the mesh misses, so their shares, and those of the lowest frequencies, depend on the mesh.", "It would be 12% higher without four-phonon scattering, the same with one isotope of each element, and the same by relaxation times, which treat every collision as resisting the flow. Tunnelling between modes gives 22% of it, or 0.22 W/(m K), which is left out of the shares of the heat above. Our own correction for the longest sound waves, which phono3py's mesh samples poorly, gives 9% of the conductivity. In grains of 100 nm, whose walls scatter every phonon, it is 0.87 W/(m K), or 87% as much. That includes 0.22 W/(m K) of tunnelling, which was calculated again with the walls' scattering added to the modes' widths. Of the heat in those grains, tunnelling aside, half is carried below 40 cm⁻¹ and nine tenths below 110, and the lowest three branches carry 65%. With tunnelling, the conductivity within such a grain is 0.89 W/(m K) along a, 0.89 along b and 0.83 along c. Tunnelling isn't calculated again for the mean values without four-phonon scattering and with one isotope of each element, but is held at 0.22 W/(m K).", "By the fitted force constants, the lowest optical mode at Γ is 44 cm⁻¹, moving the atoms mostly along a, with 72% of its kinetic energy on Ba and 27% on As; and the lowest mode of the waves that double the cell, at the zone-boundary point q = (0, 0, 1), is 10 cm⁻¹, with 56% of its kinetic energy on Ba, 25% on As and 19% on Zn. Under 40 cm⁻¹ the fit can be off by tens of cm⁻¹, and can hide a weak instability. A mode can be low because its atoms are heavy, so these shares needn't show which atom is held most loosely.", "At 600 K its phonons are strongly damped. Heat then also shifts their frequencies, which is left out, and can change the value by a third or more.", "In its harmonic spectrum, by frozen waves, a mode at Γ or on the zone's boundary is too soft, beside the calculation's noise, to be sure of its frequency or that it's real.", "The remaining notes are on the crystal's structure and ground state.", "The crystal lies 59 meV per atom above another structure of this formula, a measured one (COD 7221354) in space group Pnma.", "In r²SCAN+rVV10, a gap as narrow as this crystal's is often half the real one, or less."]}, "run_times": {"this_property": ["Drawing of randomly displaced supercells: 1 s on 4 vCPUs (Intel Xeon).", "r²SCAN+rVV10 single point, 132 runs: from 10 s (30 atoms, 32 k-points) to 97 s (50 atoms, 32 k-points) on 16 vCPUs, summing to 83 min.", "r²SCAN DFPT permittivity and Born charges with their ground state (10 atoms, 192 k-points, further k-points of its own for the field's response): 36 s on 16 vCPUs (AMD EPYC).", "phono3py and FourPhonon, phonon Boltzmann transport with three-phonon scattering and randomly sampled four-phonon processes, after a fit of force constants to given forces (10 atoms, 980 three-phonon q-points): 5.2 min on 16 vCPUs (AMD EPYC).", "Together these used 24 vCPU-hours."]}}